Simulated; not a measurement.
{"formula": "YZnAl", "space_group": "Ima2", "property": "relaxed structure and formation energy", "method": {"name": "r²SCAN", "program": "dft", "known_error": "On alloys and other crystals with few anions or none in our tests, it missed measured formation enthalpies by 0.05 eV per atom and volumes by 1.5% on average. Its competing phases and elements may have used any of our builds. Put on one zero, their energies agreed within 0.13 meV per atom in nine of ten, but about one magnetic run in fifty ended in another state."}, "notes": ["A learned potential took the relaxation's first steps, and DFT finished it. No distortion of lower symmetry was looked for, except any that an order of spins or orbitals brings, so the crystal may be unstable against one.", "The hull is built from a list of measured and predicted phases of these elements, in the same method. Most of those were relaxed by a learned potential and then loosely by DFT, which in a few left the potential's cell as it was.", "In our tests the cohesive energies of 22 transition metals missed by 0.4 eV per atom on average, and a compound carries its elements' errors in proportion.", "The states at the Fermi level are averaged over about 0.1 eV.", "The formation energy is relative to hcp Y (ferromagnetic in r²SCAN, unlike the real metal; the moments lower that metal by about 40 meV per Y atom), hcp Zn and fcc Al."], "caution": "Some of these results are doubtful; see the notes after them.", "values": {"formation_energy_eV_per_atom": -0.506, "energy_above_hull_meV_per_atom": 14, "cohesive_energy_eV_per_atom": 3.57, "band_gap_eV": 0.0, "states_at_fermi_level_per_eV_per_atom": 0.45, "unenhanced_sommerfeld_coefficient_mJ_per_K2_per_mol_of_atoms": 1.06, "density_g_per_cm3": 4.9, "volume_Å3_per_atom": 20.47, "magnetic_order": "ferromagnetic", "kind_of_order_is_decided_in_this_method": true, "net_moment_μB_per_formula_unit": 0.27, "dimensions_of_bonding": 3, "is_polar": true, "nearest_neighbours_Å": {"Zn–Zn": 2.56, "Zn–Al": 2.59, "Y–Zn": 3.07}, "neighbours": {"Y": "6 Zn at 3.07 to 3.28 Å, 6 Al at 3.08 to 3.22 Å and 2 Y at 3.62 Å", "Zn": "2 Zn at 2.56 Å, 2 Al at 2.59 and 2.96 Å and 6 Y at 3.07 to 3.28 Å", "Al": "2 Zn at 2.59 and 2.96 Å, 2 Al at 2.63 Å and 6 Y at 3.08 to 3.22 Å"}, "lowest_mixture_of_other_formulas": [{"formula": "Y2Zn3Al", "space_group": "Cm", "share_of_atoms": 0.667, "formation_energy_eV_per_atom": -0.487, "structure_is_by_analogy": true}, {"formula": "YAl2", "space_group": "Fd-3m", "share_of_atoms": 0.333, "formation_energy_eV_per_atom": -0.581, "structure_is_from": "the Materials Project"}], "energy_above_that_mixture_meV_per_atom": 13}, "structure": {"cell": {"a": 4.481, "b": 7.633, "c": 7.183}, "sites": [["Y", "4b", 0.25, 0.219, 0], ["Zn", "4b", 0.25, 0.581, 0.2003], ["Al", "4b", 0.25, 0.5904, 0.7879]], "relaxed_in": "r²SCAN", "before_relaxation": {"source": "a calculated one from the Alexandria database", "space_group": "Ima2", "cell": {"a": 4.51, "b": 7.69, "c": 7.193}, "sites": [["Y", "4b", 0.25, 0.2212, 0], ["Zn", "4b", 0.25, 0.5813, 0.2048], ["Al", "4b", 0.25, 0.5896, 0.7848]]}}, "notes_on_the_results": {"notes": ["The crystal lies 14 meV per atom above another structure of this formula, one built by analogy with a form of HoRhAl, in space group Pnma. That structure has a formation energy of −0.520 eV per atom and 20.4 Å³ per atom, and is listed with 12 atoms in its primitive cell. On its own mesh of k-points, that structure's gap is zero in r²SCAN.", "Another structure of this formula, one from the Materials Project in space group P6_3/mmc, lies 5 meV per atom below the crystal, which counts as a tie, and has nearly the same volume.", "DFT often gives a metal weak moments that the real one lacks, so this one's may not be real."]}, "run_times": {"relaxation_and_ground_state": ["The learned potential PET-MAD, first guess at the structure, which DFT may not use (6 atoms): 12 s on 4 vCPUs (AMD EPYC).", "r²SCAN single point, 10 runs: from 11 s (6 atoms, 75 k-points, spin-polarised) to 1.7 min (6 atoms, 288 k-points, spin-polarised, light settings) on 4 vCPUs (Intel Xeon), summing to 6.3 min.", "r²SCAN single point, 3 runs (spin-polarised): from 9 s (6 atoms, 768 k-points) to 13 s (12 atoms, 144 k-points, light settings) on 16 vCPUs, summing to 32 s.", "r²SCAN relaxation, 3 runs (6 atoms): from 6 s (768 k-points, 4 steps) to 11 s (320 k-points, spin-polarised, 6 steps) on 16 vCPUs, summing to 27 s.", "r²SCAN relaxation (6 atoms, 320 k-points, 5 steps): 32 s on 4 vCPUs (Intel Xeon).", "r²SCAN single point with band energies (6 atoms, 768 k-points, bands at 317 k-points, spin-polarised): 33 s on 16 vCPUs (Intel Xeon).", "Together these used 53 vCPU-minutes."]}}